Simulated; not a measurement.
{"material": "P4mm BaTiO₃(100), distorted by relaxation, on Fm-3m Rh(110)", "what": "A dielectric film's permittivity, and the inverse capacitance of its ideal interface, calculated in r²SCAN+rVV10", "check_against_measurements": "The interface capacitance from this method failed its check against measurements, so it is only an ideal, abrupt interface's and shouldn't be taken for a real device's. On six measured capacitors it did worse than guessing, being about 60 m²/F too low for two of amorphous Al₂O₃, for which sapphire stood in, and from 7 too low to 9 too high for the others. The permittivities were far better than guessing, but also missed the bars that were set beforehand: the static one through a few crystals with soft modes, and the electronic one narrowly.", "cell": {"method": "Both lattices are from r²SCAN+rVV10 in VASP, and the electrode is strained to fit the film. This is the pair's smallest fit, whose faces needn't be those that would grow. The learned potential PET-MAD, with D3's dispersion, relaxed 32 placings and chose the endings and how the two lie. r²SCAN+rVV10 in our DFT code then relaxed the stack to 0.01 eV/Å, within any symmetry that it nearly had, and with the electrode's last 3 Å held where that potential left it. The DFT runs have no spin. It wasn't searched for unstable modes, and nothing tests whether the two would react.", "film": {"bulk_lattice_lengths_A": [3.976, 3.976, 4.038], "atoms": 60, "thickness_between_outer_atoms_A": 21.9, "plane_at_the_interface_before_relaxing": "2 Ti and 4 O"}, "electrode": {"bulk_lattice_lengths_A": [3.795, 3.795, 3.795], "atoms": 24, "thickness_between_outer_atoms_A": 9.1, "plane_at_the_interface_before_relaxing": "3 Rh", "strain_in_the_plane": "+4.8% and +0.3%"}, "shortest_distance_across": "2.08 Å, from the electrode's Rh to the film's O"}, "warnings": ["Some of these results are doubtful; see the notes after them."], "with_frozen_ions": {"method": "r²SCAN+rVV10, with electrons and then holes drawn in by a charged sheet over the film. The ions are frozen.", "program": "our DFT code", "no_value": "The gate changed the filling of the film's own levels by more than our limit, which is 2% of the added carriers, with both electrons and holes. That says nothing of a real stack's leakage, since this functional's gaps are too narrow and the levels may belong to the film's cut faces."}, "bulk_crystal": {"method": "The dielectric response of the film's bulk crystal in r²SCAN+rVV10, along the film's normal, at 0 K and in a fixed cell", "program": "our DFT code", "known_error": "Against measurements, the electronic value was 5% too high on average (41 crystals). The static one was a median of 5% off (43), but up to 60% too high where a mode is soft, and over three times too high in rutile.", "why_null": "The crystal has an unstable mode at 0 K, and so no static permittivity.", "pressure_at_this_lattice_GPa": 0.0, "static_permittivity": null, "electronic_permittivity": 5.81}, "structure": {"about": "As relaxed above. The first 60 atoms are the film's.", "cell_in_the_plane_A": [[3.976, 0.0], [0.0, 8.076]], "symbols": "Ba O Ti O O Ba O Ti O O Ba O Ti O O Ba O Ti O O Ba O Ti O O Ba O Ti O O Ba O Ti O O Ba O Ti O O Ba O Ti O O Ba O Ti O O Ba O Ti O O Ba O Ti O O Rh Rh Rh Rh Rh Rh Rh Rh Rh Rh Rh Rh Rh Rh Rh Rh Rh Rh Rh Rh Rh Rh Rh Rh", "positions_A": "0.03 0.03 38.62; 2.01 2.01 38.67; 2.02 2.07 36.78; 2.01 4.02 36.76; 4.00 2.02 36.75; 0.03 0.03 34.72; 2.00 2.00 34.72; 2.06 2.12 32.76; 2.00 3.97 32.74; -0.01 1.99 32.74; 0.02 0.04 30.76; 2.01 1.99 30.75; 1.96 2.11 28.78; 2.02 3.96 28.76; 0.06 1.99 28.76; 0.00 0.03 26.79; 2.03 1.99 26.77; 1.95 2.11 24.80; 2.02 3.96 24.79; 0.06 1.98 24.79; 0.00 0.03 22.81; 2.03 1.98 22.80; 1.96 2.10 20.83; 2.03 3.95 20.81; 0.06 1.98 20.82; 3.98 8.08 18.82; 2.02 1.99 18.83; 1.94 2.01 16.87; 2.11 4.03 16.83; 0.06 2.00 16.92; 0.03 4.06 38.62; 2.01 6.04 38.67; 2.02 6.10 36.79; 2.01 8.05 36.76; 4.00 6.06 36.75; 0.03 4.07 34.72; 2.00 6.04 34.71; 2.06 6.15 32.78; 2.00 8.01 32.74; -0.01 6.03 32.74; 0.02 4.07 30.76; 2.01 6.03 30.74; 1.96 6.15 28.80; 2.02 8.00 28.76; 0.06 6.03 28.76; 0.00 4.07 26.78; 2.03 6.02 26.76; 1.95 6.15 24.82; 2.02 8.00 24.79; 0.06 6.02 24.78; 0.00 4.06 22.81; 2.03 6.02 22.78; 1.95 6.14 20.85; 2.03 7.99 20.81; 0.06 6.02 20.80; 3.98 4.04 18.82; 2.03 6.03 18.81; 1.92 6.05 16.88; 2.11 8.04 16.83; 0.06 6.04 16.81; 1.39 3.34 6.00; 3.38 4.69 7.14; 1.39 3.35 8.52; 3.37 2.00 9.79; 1.39 3.35 11.11; 3.42 2.00 12.40; 1.46 3.34 13.75; 3.48 2.00 14.92; 1.39 6.03 6.00; 3.38 7.38 7.14; 1.39 6.04 8.52; 3.38 4.69 9.83; 1.37 6.04 11.12; 3.36 4.70 12.46; 1.27 6.04 13.81; 3.23 4.66 15.09; 1.39 0.65 6.00; 3.38 2.00 7.14; 1.39 0.65 8.52; 3.38 7.38 9.83; 1.39 0.65 11.11; 3.36 7.37 12.46; 1.46 0.66 13.75; 3.23 7.42 15.09"}, "notes_on_the_results": {"warnings": ["In the film's middle, bonds have changed by 0.04 Å rms and the spacing by +0.0%. So it is no longer quite the named crystal."]}, "run_times": ["structure search with the learned potential PET-MAD and D3 (84 atoms): 119 s on 16 vCPUs (AMD EPYC).", "r²SCAN+rVV10 relaxation of the stack in our DFT code (84 atoms): 660 s on 16 vCPUs (AMD EPYC).", "r²SCAN+rVV10 gating of the stack with frozen ions in our DFT code, 2 runs (84 atoms): 598 to 623 s each on 16 vCPUs (AMD EPYC).", "r²SCAN+rVV10 dielectric response of the bulk crystal in our DFT code (5 atoms): 34 s on 16 vCPUs (AMD EPYC)."]}